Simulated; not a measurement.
{"fragment": "Al(Me-amd)(C2H5)", "formula": "AlC6H14N2", "abbreviations": {"Me-amd": "N,N'-dimethylacetamidinate, C4H9N2"}, "face": "θ-CuAl₂(101)", "about": "Part of a network of reactions for the thermal atomic layer deposition of CuAl2 on itself. The slab was cut from the crystal at rev-vdW-DF2's lattice (a = 6.044, c = 4.870 Å), and is 6.3 Å thick, with its lowest 42% of atoms held and Al and Cu outermost. In rev-vdW-DF2 its surface energy is 20% above that of the lowest face that was tried, (001), at chemical potentials midway between those of the film's equilibria with its two neighbouring solids. In rev-vdW-DF2's tests of this slab with Cl, CO and an adatom, a finer k-mesh than the energies' moved an energy of adsorption by up to 0.03 eV (2.5%), a wider cell (where the site was the same) by 0.01 eV (1.1%), and more held layers by 0.11 eV (10.4%), where the percentages are of those energies' mean size. By rev-vdW-DF2's static energies this ending would take up more Al even at the film's Al-poor limit, so a lone fragment here binds to a face that would probably be partly covered. The film is taken to be this form of the crystal, though it may grow in another, or be amorphous.", "method": "Plane-wave PAW DFT. rev-vdW-DF2 made the structures and vibrations, from starts that learned potentials proposed, and r²SCAN+rVV10, optB88-vdW and RPBE are single points on those structures. optB88-vdW is close kin to rev-vdW-DF2, so their agreement shows little, and RPBE has no dispersion, so it binds large fragments too weakly. A star marks what is adsorbed. Each fragment is alone in its cell on a clean face, where a film that grows is crowded and rough. Energies are electronic, with no zero-point energy unless they say so. The slab is Al48Cu24, with its lowest 30 atoms held, in a cell of 1.41 nm² by 25 Å, with a dipole correction. Its k-mesh is 2×2 shifted for structures and 3×3 shifted for energies, which are extrapolated from a Gaussian smearing of 0.2 eV. Each energy had a search for lower electronic states. rev-vdW-DF2's also tested for a magnet, and the other methods have spin only where it found one. Free molecules and solids were relaxed in rev-vdW-DF2 too, in cells and meshes of their own, and each method has one cutoff for them and the slab. Atoms count as bonded within 1.22 times the sum of their covalent radii plus 0.1 Å, and hollows of different stacking aren't told apart. Wavenumbers are with the slab held still, so by the reduced mass the stretch of a bond to one of its atoms is too low, by up to about half where that atom is much the lighter.", "search": "The learned potential PET-MAD relaxed 112 starts, which were made by docking it at random sites. It then tried 96 changes to the lowest. Another learned potential relaxed 144 more starts. DFT relaxed 5 of the proposed structures.", "known_errors": ["Against 9 binding energies of H, O and small molecules on Ru, Rh and Ir, derived from measurements, the mean absolute error was 0.33 eV (29% of the mean size) in rev-vdW-DF2, 0.49 (43%) in r²SCAN+rVV10, 0.33 (29%) in optB88-vdW and 0.29 (25%) in RPBE. In rev-vdW-DF2, all of them were too strong. RPBE's error is mostly that of NH₃ and two alkanes, which it binds too weakly or not at all. In rev-vdW-DF2, 7 differences between them of over 0.2 eV (0.61 on average) were 25% off, and 100% had the right sign. So rev-vdW-DF2 missed our pass mark (0.2 eV and 25%, with differences under 50% off and 85% right in sign). Trends between faces are barely tested. No measured case had a halogen, a precursor or a large ligand, or was on Mo or a compound.", "In all 26 whole reactions that were checked against tabulated enthalpies (of metal halides, carbonyls and RuO₄), all four methods put the way from the gaseous precursor to the film too far uphill, by a mean 1.6 to 1.9 eV a molecule (47% to 57% of the mean size). Their spread doesn't show this error, and how it's shared among the steps is unknown.", "A random 75 early fragments were searched again, about three times as hard and from another seed. In rev-vdW-DF2 that found a state over 0.1 eV lower (3% of a mean formation energy) in 6 of them, by at most 0.8 eV. The larger ones among them had had about 50 to 65 starts on PET-MAD, where later ones have 112."], "first_starts_that_became_something_else_on_PET-MAD": {"Al(Me-amd)* + C2H5*": 1}, "formation_energy_eV": {"reaction": "Al(solid) + 6 CH4(g) + 2 NH3(g) → Al(Me-amd)(C2H5)* + 8 H2(g)", "rev-vdW-DF2": 3.49, "r²SCAN+rVV10": 3.93, "optB88-vdW": 3.17, "RPBE": 5.9, "range": "2.73 eV, 66% of their mean size (0.76 eV without RPBE)", "signs": "agree"}, "in_rev-vdW-DF2": {"bonded": "Al to 1 Al and 1 Cu; N to 1 Al", "bonds_to_the_slab_Å": {"Al1–Cu(s)": [2.37], "Al1–Al(s)": [2.91], "N19–Al(s)": [2.07]}, "own_bonds_Å": {"Al1–C2": 1.98, "C2–C5": 1.53, "Al1–N13": 1.98, "C9–N13": 1.45, "Al1–C14": 2.47, "N13–C14": 1.31, "C14–C15": 1.49, "Al1–N19": 2.07, "C14–N19": 1.4, "N19–C20": 1.48}, "bader_charge_e": 0.37, "bader_charges_e": {"Al1": 2.08, "C2": -0.66, "C5": 0.03, "C9": 0.33, "N13": -1.34, "C14": 0.94, "C15": 0.0, "N19": -1.46, "C20": 0.3}, "work_function_eV": {"clean": 4.6, "with_it": 3.53}, "d_band_centre_of_the_bonded_atoms_when_clean_eV": -3.3, "largest_move_of_a_slab_atom_Å": 0.1, "poses_and_their_eV_above_it_on_the_structures_mesh": [["Al to 1 Al and 1 Cu; N to 1 Al", 0.0], ["Al to 1 Al and 1 Cu; N to 1 Al", 0.04], ["Al to 1 Al and 1 Cu; N to 1 Al", 0.06]], "structure_Å": "Al1 0.00 0.00 1.91; C2 0.67 1.33 3.21; H3 1.77 1.39 3.05; H4 0.55 0.91 4.23; C5 0.06 2.73 3.14; H6 0.51 3.42 3.87; H7 -1.03 2.72 3.32; H8 0.22 3.18 2.14; C9 -2.24 -1.93 3.20; H10 -2.63 -2.79 2.62; H11 -2.23 -2.20 4.27; H12 -2.93 -1.09 3.05; N13 -0.92 -1.54 2.75; C14 0.11 -2.35 2.66; C15 0.19 -3.77 3.11; H16 0.85 -3.85 3.98; H17 -0.80 -4.16 3.38; H18 0.62 -4.38 2.31; N19 1.16 -1.72 1.98; C20 2.52 -1.92 2.52; H21 2.85 -2.97 2.43; H22 3.22 -1.30 1.94; H23 2.57 -1.60 3.57; Cu(s) -0.64 -0.05 -0.37; Al(s) 0.97 -1.89 -0.07"}, "run_times": ["a search for a fragment's poses with the learned potential PET-MAD (95 atoms): 1,093 s on 16 vCPUs (AMD EPYC).", "relaxations with a learned potential, and not DFT (95 atoms): 18 s on one shared H100.", "rev-vdW-DF2 relaxation of a slab, 6 runs (72 to 95 atoms): 53 to 589 s each on 16 vCPUs (AMD EPYC, Intel Xeon).", "rev-vdW-DF2 single point on a slab, with a search for lower electronic states, 3 runs (72 to 95 atoms): 18 to 295 s each on 16 vCPUs (AMD EPYC, Intel Xeon).", "r²SCAN+rVV10 single point on a slab, with a search for lower electronic states, 2 runs (72 to 95 atoms): 194 to 322 s each on 16 vCPUs (AMD EPYC, Intel Xeon).", "optB88-vdW single point on a slab, with a search for lower electronic states, 2 runs (72 to 95 atoms): 32 to 44 s each on 16 vCPUs (AMD EPYC, Intel Xeon).", "RPBE single point on a slab, with a search for lower electronic states, 2 runs (72 to 95 atoms): 27 to 78 s each on 16 vCPUs (AMD EPYC, Intel Xeon).", "rev-vdW-DF2 force constants of an adsorbate by finite differences in the DFT code, 4 runs (95 atoms): 544 to 2,081 s each on 16 vCPUs (AMD EPYC, Intel Xeon)."]}